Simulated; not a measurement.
{"formula": "La4Ti3O12", "space_group": "R-3", "property": "effective masses", "method": {"name": "r²SCAN without spin–orbit coupling or phonons, as the bare bands' conductivity masses, averaged over each edge's carriers at 300 K", "program": "The DFT code and BoltzTraP2 26.3.1", "known_error": "We have no test on bands as narrow as its electrons', whose masses depend strongly on the functional, and whose real carriers often hop as small polarons, while in our tests the holes' masses of nine semiconductors were 13% off HSE06's."}, "notes": ["A carrier's mass is the harmonic mean over directions.", "The distance to the next band is the least at one k-point, among the states within 0.1 eV of the edge.", "The remaining notes are on the crystal's structure and ground state.", "In a wide-gap oxide of Ti, V, Nb, Ta, Mo or W, the gap in r²SCAN is typically 0 to 15% below the measured edge of absorption, by our tests."], "values": {"electron_mass_mₑ": 3.4, "electron_masses_by_direction_mₑ": {"in the ab plane": 2.4, "along c": 26}, "electron_density_of_states_mass_mₑ": 7.9, "effective_density_of_conduction_states_at_300_K_per_cm3": 5.5e+20, "conduction_bottom_at": "Γ", "distance_to_the_next_conduction_band_eV": 0.0, "hole_mass_mₑ": 2.6, "hole_masses_by_direction_mₑ": {"in the ab plane": 4.4, "along c": 1.4}, "hole_density_of_states_mass_mₑ": 4.5, "effective_density_of_valence_states_at_300_K_per_cm3": 2.4e+20, "valence_top_at": "Γ", "distance_to_the_next_valence_band_eV": 0.08}, "structure": {"cell": {"a": 5.562, "c": 26.213}, "sites": [["La", "6c", 0, 0, 0.134], ["La", "6c", 0, 0, 0.2877], ["Ti", "3a", 0, 0, 0], ["Ti", "6c", 0, 0, 0.4245], ["O", "18f", -0.0011, 0.4408, 0.2921], ["O", "18f", 0.0056, 0.5697, 0.8778]], "relaxed_in": "r²SCAN", "starting_structure": "a measured one from the Crystallography Open Database"}, "ground_state": {"method": "r²SCAN", "program": "dft", "energy_above_hull_meV_per_atom": 9, "magnetic_order": "none"}, "notes_on_the_results": {"notes": ["Two bands meet at the conduction bottom."]}, "run_times": {"this_property": ["r²SCAN single point with band energies, 6 runs (19 atoms, 49 k-points): from 5 s (bands at 46 k-points) to 28 s (bands at 287 k-points) on 16 vCPUs, summing to 98 s.", "BoltzTraP2, band interpolation and Boltzmann transport (19 atoms, 8 bands, 622 irreducible k-points): 29 s on 4 vCPUs (AMD EPYC).", "Together these used 28 vCPU-minutes."]}}